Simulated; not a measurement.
{"formula": "Ba3Mg2Cu2P4", "space_group": "P-3m1", "property": "dielectric response", "method": {"name": "r²SCAN perturbation theory, at 0 K", "program": "dft", "known_error": "In our tests against measurements, in r²SCAN, electronic permittivities over 5, in transition metals' compounds, were typically 16% too high (12 crystals), and static ones under 20 in those compounds were 13% off (10, mostly measured at room temperature)."}, "notes": ["Our six compounds of Cu had electronic permittivities 15 to 38% too high.", "The indices and the reflectance, at normal incidence, hold well below the gap and above the vibrations, and the polarisability is by Clausius and Mossotti's relation. A single permittivity is a mean over directions, and the single index and the reflectance follow from the mean electronic permittivity. The principal indices are listed lowest first, and the birefringence is their spread.", "Tensors have x along a and y in the plane of a and b, and a Born tensor is that of the atom at its site's listed position, with a row for each direction of the field. An element's sites are numbered in the structure's order.", "The listed frequencies are harmonic, at Γ and transverse, with each degenerate set given once. Stability away from Γ wasn't calculated."], "caution": "Some of these results are doubtful; see the notes after them.", "structure": {"cell": {"a": 4.276, "c": 16.753}, "sites": [["Ba", "1a", 0, 0, 0], ["Ba", "2c", 0, 0, 0.2706], ["Mg", "2d", "1/3", "2/3", 0.4442], ["Cu", "2d", "1/3", "2/3", 0.8645], ["P", "2d", "1/3", "2/3", 0.1353], ["P", "2d", "1/3", "2/3", 0.6018]], "relaxed_in": "r²SCAN", "starting_structure": "a calculated one, made by putting other elements into a structure from the Materials Project or the Crystallography Open Database and relaxing it with the learned potential PET-OMat"}, "values": {"static_permittivity": 17.6, "electronic_permittivity": 9.4, "ionic_permittivity": 8.22, "refractive_index": 3.07, "principal_refractive_indices": [2.831, 3.178, 3.178], "birefringence": 0.347, "reflectance_below_the_gap": 0.258, "electronic_polarisability_Å3_per_formula_unit": 46.7, "static_permittivity_tensor": [[17.4, 0, 0], [0, 17.4, 0], [0, 0, 18.0]], "electronic_permittivity_tensor": [[10.1, 0, 0], [0, 10.1, 0], [0, 0, 8.02]], "born_charges_e": [{"site": "Ba1", "mean": 2.79, "tensor": [[2.45, 0, 0], [0, 2.45, 0], [0, 0, 3.46]]}, {"site": "Ba2", "mean": 2.78, "tensor": [[2.44, 0, 0], [0, 2.44, 0], [0, 0, 3.45]]}, {"site": "Mg", "mean": 1.71, "tensor": [[1.75, 0, 0], [0, 1.75, 0], [0, 0, 1.65]]}, {"site": "Cu", "mean": 0.35, "tensor": [[0.85, 0, 0], [0, 0.85, 0], [0, 0, -0.64]]}, {"site": "P1", "mean": -3.13, "tensor": [[-3.29, 0, 0], [0, -3.29, 0], [0, 0, -2.82]]}, {"site": "P2", "mean": -3.1, "tensor": [[-2.96, 0, 0], [0, -2.96, 0], [0, 0, -3.38]]}], "infrared_active_frequencies_cm-1": [57, 96, 98, 107, 133, 158, 199, 200, 312, 346], "permittivity_that_each_adds": [0.01, 0.01, 0.0, 1.5, 1.37, 1.02, 2.39, 0.68, 0.98, 0.26], "other_optical_frequencies_cm-1": [52, 88, 94, 137, 157, 204, 228, 270, 287, 318], "highest_polar_longitudinal_frequency_cm-1": 368}, "ground_state": {"method": "r²SCAN", "program": "dft", "energy_above_hull_meV_per_atom": 8, "magnetic_order": "none"}, "notes_on_the_results": {"notes": ["The k-mesh may be coarse for the vibrations. It wasn't refined further, since a small error in their forces would change the static permittivity by under 4%.", "The least direct gap is only 0.95 eV in r²SCAN, whose gaps are usually too narrow, so the electronic permittivity and the figures that grow with it may be too large. In our tests r²SCAN's ε∞ was 7% above measurement in GaAs, but 29% in Cu₂O, whose band edge has d states.", "Of the 8.22 that the ions add to the mean permittivity, 2.39 comes from the vibration at 199 cm⁻¹ (kinetic energy 83% P and 15% Cu), 1.50 from that at 107 cm⁻¹ (41% Ba, 31% Cu, 16% P and 13% Mg) and 1.37 from that at 133 cm⁻¹ (50% Cu and 42% Ba). The polar vibrations' mean frequency, weighted by what each adds and taken over inverse squares, is 156 cm⁻¹.", "The lowest optical vibration's kinetic energy is 72% Ba and 19% Cu, and the highest one's 56% Mg and 43% P.", "With so narrow a gap the electronic permittivity can be far off.", "The structure's symmetry forbids piezoelectricity.", "The remaining notes are on the crystal's structure and ground state.", "In r²SCAN, a gap as narrow as this crystal's is often half the real one, or less."]}, "run_times": {"this_property": ["r²SCAN DFPT Γ-point phonons, permittivity and Born charges with their ground state (11 atoms, 144 k-points, 768-point k-mesh for the density and further k-points of its own for the field's response): 93 s on 16 vCPUs (AMD EPYC)."]}}